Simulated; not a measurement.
{"material": "amorphous Fe₆₇B₂₄Si₉", "nominal_atomic_percent": {"B": 24.0, "Fe": 67.0, "Si": 9.0}, "how_its_cells_were_made": "The learned potential PET-OMat-S 1.0 cooled 4 melts of about 100 atoms (starting temperature 2400 to 2500 K) at 66 to 69 K/ps, with its pressure corrected to DFT's, to 45% of their starting temperature, and then to 300 K in a few ps. VASP, in r²SCAN at one k-point, with collinear spin from a ferromagnetic start, then relaxed each glass's atoms and volume at 0 K. So fast a quench leaves more disorder than a real glass has, and the composition may really crystallise or unmix.", "cell": "Number 2 of 4. One cell's values scatter about the glass's.", "atoms_in_the_cell": {"B": 24, "Fe": 67, "Si": 9}, "structure": {"method": "A learned potential's quench, relaxed in r²SCAN by VASP.", "cubic_cell_side_angstrom": 10.082, "positions_angstrom": {"B": [[2.11, 0.78, 5.22], [9.54, 2.1, 3.78], [9.51, 9.46, 7.01], [8.71, 2.13, 9.91], [9.92, 8.56, 4.18], [5.42, 7.58, 7.44], [3.45, 2.22, 8.69], [6.74, 2.17, 2.54], [0.44, 0.13, 1.63], [1.13, 4.91, 0.06], [6.08, 3.75, 9.02], [1.44, 4.3, 1.67], [0.05, 8.0, 2.55], [6.49, 8.67, 6.14], [6.92, 1.99, 6.22], [1.7, 9.59, 0.49], [9.94, 5.73, 9.33], [4.46, 5.56, 2.34], [8.85, 0.17, 0.75], [7.84, 8.88, 0.16], [8.68, 7.55, 1.58], [1.79, 1.78, 8.48], [2.63, 1.51, 3.56], [6.9, 9.87, 8.97]], "Fe": [[2.91, 0.81, 1.55], [8.36, 5.15, 5.11], [3.1, 0.56, 7.09], [6.39, 5.75, 3.43], [0.56, 6.64, 4.26], [4.28, 5.2, 4.42], [6.62, 7.7, 1.79], [2.46, 3.26, 7.05], [5.74, 5.35, 0.45], [8.83, 5.86, 7.45], [5.83, 8.18, 9.68], [0.28, 4.3, 6.27], [4.1, 7.19, 1.16], [8.91, 0.11, 8.78], [9.35, 0.26, 5.09], [1.21, 8.98, 5.88], [1.03, 2.24, 2.24], [7.32, 3.91, 7.05], [1.88, 5.41, 8.3], [6.42, 8.91, 4.01], [0.24, 4.31, 3.49], [6.69, 0.38, 1.29], [5.43, 3.77, 2.48], [1.19, 2.5, 4.79], [8.43, 6.99, 3.53], [10.07, 7.78, 8.21], [8.82, 2.69, 5.58], [7.13, 1.89, 8.6], [2.15, 3.05, 0.01], [7.43, 1.17, 4.1], [0.97, 0.17, 3.53], [4.87, 1.4, 3.03], [3.43, 9.0, 9.75], [9.97, 8.61, 0.49], [6.42, 6.52, 5.77], [9.61, 3.77, 0.9], [8.68, 7.93, 5.77], [0.24, 6.16, 1.6], [3.02, 3.48, 2.8], [0.58, 1.33, 6.89], [4.56, 7.44, 3.45], [6.21, 5.83, 8.19], [0.08, 3.35, 8.5], [7.05, 3.05, 0.76], [7.52, 8.08, 7.88], [7.57, 0.21, 6.75], [3.77, 2.51, 5.03], [2.7, 8.02, 7.56], [8.78, 1.68, 1.98], [8.13, 6.79, 9.84], [2.39, 5.95, 2.78], [8.05, 4.43, 9.3], [8.03, 3.68, 3.21], [1.75, 7.17, 9.99], [5.07, 2.2, 7.35], [4.13, 4.26, 8.59], [3.48, 9.72, 4.11], [0.48, 1.26, 10.03], [6.19, 3.2, 4.74], [8.58, 9.4, 2.77], [2.19, 8.39, 2.21], [3.22, 5.05, 0.63], [4.48, 8.36, 5.76], [5.25, 9.6, 7.7], [4.63, 2.75, 0.38], [5.46, 0.57, 5.49], [3.78, 6.1, 6.74]], "Si": [[2.69, 7.31, 4.8], [7.9, 5.39, 1.61], [0.94, 6.6, 6.5], [4.02, 6.64, 9.01], [4.7, 9.3, 1.94], [5.08, 4.33, 6.41], [2.17, 4.67, 4.96], [4.92, 0.67, 9.65], [1.31, 9.67, 8.51]]}}, "density": {"method": "The volume that VASP's r²SCAN gave after the learned potential's quench.", "known_error": "Against 31 measured amorphous metals it was 3% high on average, and its root-mean-square error in a change was 9%.", "g_per_cm3": 6.89}}